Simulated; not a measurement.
{"formula": "Na6MgO4", "space_group": "P6_3mc", "property": "electric field gradients and quadrupole couplings", "method": {"name": "r²SCAN", "program": "dft", "known_error": "In our tests on 74 crystals, 83 quadrupole couplings of various elements lay typically 10% from the measured ones, and within 25% four times in five, though small ones can be far off."}, "notes": ["The gradients are for atoms at rest. Vzz is the tensor's principal value of largest size. A coupling is the size of eQVzz/h, for the isotope's tabulated quadrupole moment Q (Stone, IAEA, INDC(NDS)-0833, 2021). A site's number counts its element's sites in the structure's order.", "The remaining notes are on the crystal's structure and ground state.", "The gap in r²SCAN is typically 20 to 30% too narrow, by our tests."], "caution": "Some of these results are doubtful; see the notes after them.", "values": {"sites": {"Na1": {"Vzz_1e21_V_per_m2": 1.82, "asymmetry": 0.76, "Vzz_axis": "at 85° to its shortest bond (to O)", "isotope": "23Na", "quadrupole_coupling_size_MHz": 4.58, "highest_NQR_line_MHz": 2.5}, "Na2": {"Vzz_1e21_V_per_m2": -0.8, "asymmetry": 0.0, "Vzz_axis": "along c", "isotope": "23Na", "quadrupole_coupling_size_MHz": 2.01, "highest_NQR_line_MHz": 1.01}, "Mg": {"Vzz_1e21_V_per_m2": -0.26, "asymmetry": 0.0, "isotope": "25Mg", "quadrupole_coupling_size_MHz": 1.27, "highest_NQR_line_MHz": 0.381}, "O1": {"Vzz_1e21_V_per_m2": -1.25, "asymmetry": 0.0, "isotope": "17O", "quadrupole_coupling_size_MHz": 0.775, "highest_NQR_line_MHz": 0.233}, "O2": {"Vzz_1e21_V_per_m2": 0.3, "asymmetry": 0.98, "isotope": "17O", "quadrupole_coupling_size_MHz": 0.184, "highest_NQR_line_MHz": 0.049}}}, "structure": {"cell": {"a": 7.544, "c": 5.827}, "sites": [["Na", "6c", 0.1407, 0.8593, 0], ["Na", "6c", 0.4629, 0.5371, 0.3242], ["Mg", "2b", "1/3", "2/3", 0.7205], ["O", "2b", "1/3", "2/3", 0.0548], ["O", "6c", 0.1905, 0.8095, 0.6093]], "relaxed_in": "r²SCAN", "starting_structure": "a calculated one from the Materials Project"}, "ground_state": {"method": "r²SCAN", "program": "dft", "energy_above_hull_meV_per_atom": 13, "magnetic_order": "none"}, "notes_on_the_results": {"notes": ["Where the asymmetry is near 1, Vzz's sign and axis say little.", "The remaining notes are on the crystal's structure and ground state.", "Learned potentials relaxed some other structures of this formula and put them higher, and DFT didn't calculate them, so one may still be lower."]}, "run_times": {"this_property": ["r²SCAN single point with electric field gradients (22 atoms, 175 k-points): 22 s on 4 vCPUs (Intel Xeon)."]}}